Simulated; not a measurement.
{"film": "RhSi", "face": "MnP-type RhSi(011)", "precursor": "[RhCl(PF3)2]2", "co_reactants": ["SiCl4", "H2"], "about": "A calculated cycle of thermal atomic layer deposition (ALD), in growth on one face of the film itself, so it says nothing of nucleation on another material. Its values are calculated, and use a measurement only where they say so. The precursor and the process may never have been tried, and volatility wasn't calculated. * marks an adsorbed species, (g) a gas and (s) a solid. Formulas show which atoms are joined, and no multiple bonds.", "caveat": "In rev-vdW-DF2's tests of this slab with Cl, CO and an adatom, a finer k-mesh than the energies' moved an energy of adsorption by up to 0.02 eV (1.2%), and more held layers by 0.05 eV (3.8%), where the percentages are of those energies' mean size. The film is taken to be this form of the crystal, though it may grow in another, or be amorphous.", "series": ["Thermal ALD on MnP-type RhSi(011) with SiCl4 and then H2, in which the metal's precursor changes", "Thermal ALD on MnP-type RhSi(011) from [RhCl(PF3)2]2, in which the co-reactant changes", "Thermal ALD from [RhCl(PF3)2]2 and SiCl4 and then H2, in which the film or its face changes"], "conditions": "[RhCl(PF3)2]2 at 10 Pa for 2 s, then SiCl4 at 100 Pa for 10 s, then H2 at 100 Pa for 10 s, each followed by 5 s in vacuum. Single RhCl(PF3)2 units are in equilibrium with larger molecules, which are taken to land as such units with no barrier.", "method": {"slab": "The slab was cut from the crystal at rev-vdW-DF2's lattice (a = 5.570, b = 3.107, c = 6.393 Å), and is 7.0 Å thick, with its lowest 50% of atoms held and Si outermost. In rev-vdW-DF2 it had the lowest surface energy of 38 endings of 9 low-index faces that aren't polar, each in its smallest cell, at chemical potentials midway between those of the film's equilibria with its two neighbouring solids.", "dft": "Plane-wave PAW DFT in our DFT code. Each adsorbed fragment and each step was calculated alone on a slab about 11 to 14 Å wide. Learned potentials proposed poses and paths, and rev-vdW-DF2 gave the structures and the adsorbates' harmonic vibrations. r²SCAN+rVV10, optB88-vdW and RPBE are single points on those. optB88-vdW is close kin to rev-vdW-DF2, so their agreement shows little. RPBE has no dispersion, and can leave a molecule unbound on those structures, which acts as a false barrier to its landing, so its kinetics means little for bulky precursors.", "network": "The steps were listed by rule: the loss of each ligand, the scissions of small fragments, chosen transfers of H and of ligands, and the ways to volatile products. A step outside that list may be faster. A metal complex or silane that any of our cycles doses is taken only in the pose in which it lands, even where a step makes it on the face. Some have a form that is lower by 0.2 to about 2 eV, so such a step can be far too slow.", "rates": "Harmonic transition-state theory, on the adsorbates' own modes less a saddle's lowest, with those under 50 cm⁻¹ raised to that, and ideal gases with their full entropy. There's no tunnelling, and equivalent paths count once. Diffusion and a molecule's landing in its adsorbed state are assumed to have no barrier. An atom joins or leaves a solid, with no barrier, as a bare adatom. On a flat face a lone one usually lies well above the solid, so the last ligand may leave more easily at a real step or island. A metal atom can also do so with one of the face's O, as at a kink, and in a further run with one halogen. Either can give etching, which may or may not be real. Where DFT's layers of a compound film's own elements, or of Al or Zn, gather into islands, atoms also pass straight between those and the solids, which can speed etching as well as growth, though a step's values are a lone adatom's. Other atoms first have to leave theirs.", "simulation": "Our own mean-field rate equations, with 15 sites a nm² and nothing fitted to measurements, ran from the clean face for up to 100 cycles. Residues can go on building up for thousands, so even a growth that isn't marked as still changing may later fall, or stop. By-products never return, one with a metal, Si or B but no C or H leaves no faster than its vapour pressure in that functional allows (where it isn't also a reactant, and the calculated solids and 100 Pa of O2 can make it up; RPBE's is often many powers of ten above the others', and can give false etching), and the face keeps its structure. In a cycle, residues stay on top and block the face, and a solid that their chemical potentials favour is only noted. The precursor was also run by itself, on the steps that all its cycles on this face share, and once more with its metal's carbides, nitrides, oxides and phosphides free to grow and one atomic layer of the film within reach. Any carbon of its own can also become graphite, with no barrier, in a third such run, and in no other. In those three its own O, and its N except on a nitride, are crowded as its other fragments are. No other solid has a surface of its own, so the model can miss the growth of an oxide that ends a real window. The cycles ended sooner only where they repeated exactly, or were very slow to integrate. Any others are marked as still changing if their deposit varied by over 5% plus 0.005 atoms a nm² in the last 30, unless they swing. A swing's mean can depend on the time steps. The metal and each calculated compound of the film's two elements can grow, with no barrier to nucleation or to mixing, though a bare metal atom reaches a compound only through its pure solid, and one atomic layer of the earlier film can react in each cycle, or in the whole of a reactant's run by itself. Many windows rest on that depth. Si or B that nothing takes up stays adsorbed, so its dose limits itself by assumption. Bare foreign adatoms that are under 1e-20 a site name no solid, unless the face also holds islands of them, or bare carbon chains. A gas whose solids weren't calculated is assumed to have another halide's vapour pressure: RhCl3 takes RhI3's. In rev-vdW-DF2 at 300 °C, 37 pairs of one metal's like chlorides, bromides and iodides, of which at least one was under 100 Pa, differed by a mean 0.8 powers of ten (6% of the free energy of vaporisation), and Mo's and Rh's fluorides by up to 4.", "crowding": "A fragment's binding weakens as in DFT's layers of it, or of one with the same two or more atoms other than H, and steeply beyond the densest, which a small cell can make too sharp for a large ligand. Any other, and NH3, is raised by the layer's spreading pressure times its van der Waals footprint, and if it's volatile by at most its binding. Any attraction in DFT's layers is left out, unless single atoms gather into islands. A gas with a calculated vapour pressure counts as volatile above 1e-4 Pa, a sharp switch that can itself start or stop the growth. Only this cycle's own layers lend their curves, so another cycle on this face may crowd the same fragment differently. A molecule that may lie on top of the layer takes almost no room, so one that evaporates slowly can pile up past a layer. A metal complex's saddle is raised as its reactants are, and any other by the mean of its two sides. There are no hydrogen bonds between unlike species, so NH3 and H2O are hindered too much. In 5678 of our rev-vdW-DF2 calculations of a fragment or a saddle in a layer of another, made after this rule was chosen, the mean rise was 0.52 eV, and 0.80 eV by this rule, whose mean error was 0.50 eV (77% of the rises' mean size). 40% of those layers were of O, CO, Cl or F, and 75% on pure metals. A full layer can jam, since a step's products need their whole size in it, which can give a false lack of growth. Growth can be very sensitive to those sizes: making one residue 7% smaller cut one cycle's a hundredfold, and giving fragments that differ only in H their own sizes, in place of one, moved some onsets by over 200 K, in several functionals alike. The model also assumes that H crowds only H, that bare metal atoms crowd only each other, that a co-reactant's own O, N, halogen, Si, B, Al or Zn species crowd only each other (but for O beside a halide or oxide precursor), and that all the rest crowd each other. In DFT's layers those groups do crowd each other. The assumption stands in for a real layer's defects and for reactions on top of it, so the groups' amounts can add up to more than a real face holds. One further run has a single group."}, "checks_against_measurements": ["This model missed our pass mark against published processes (70% of each outcome right, and temperatures within 50 K, better than guessing their median and 75% in order). So did an earlier version, whose cases guided its changes. It ran at its own doses, on flat faces, and is fitted to no case, but wasn't built blind to any. Growth counted, self-limited or not, at any temperature that the paper tried, unless one foreign solid stayed favoured. The figures are rev-vdW-DF2's. Its new cases are too few for a pass. Of 6 processes that grew the metal, it grew it in 3, but all of those are just old cases with one more dose. In 6 that grew an oxide or a nitride, it grew no metal, but nothing else either. For 7 precursors, its temperatures of decomposition were a mean 219 K from the published ones (42% of the absolute temperature; +162 K with its sign), or 120 K (23%; +40 K) if their carbon can become graphite, against 85 K for guessing their median. Many of the published ones are only upper bounds, and one is disputed. On the old cases, which are no test of the changes, it grew the metal in 19 of the 24 that did (RPBE in 4, and rev-vdW-DF2 in 2 if every adsorbate crowds every other), and wrongly in 3 of the 11 that didn't. It was off by 78 K (16%; +58 K) in 18 lowest reported temperatures of growth, against 47 K for guessing, and by 267 K (50%; +255 K) in 8 of decomposition, or 126 K (24%; +37 K) with graphite, against 86 K. Temperatures outside 50 to 650 °C count as those ends, and without graphite 9 of the 15 precursors didn't decompose below 650 °C. Most of the processes that grew the metal burn the ligands of Ru, Rh or Ir, and none confirms the model's growth from a chloride, or of a silicide or an aluminide.", "Against the tabulated enthalpies of 26 whole reactions of 12 precursors (halides, carbonyls and RuO₄), for each molecule of precursor, the mean absolute error was 1.57 eV (47% of the mean size) in rev-vdW-DF2, 1.59 (47%) in r²SCAN+rVV10, 1.94 (57%) in optB88-vdW and 1.76 (52%) in RPBE. Every one was too far uphill in every method, so the methods' spread doesn't show this error. VASP repeated three of them in all but RPBE, and was a further 0.05 to 0.36 eV uphill (2% to 13% of the error). In rev-vdW-DF2, 93 differences between them of over 0.3 eV (5.1 on average) were 15% off, and 95% had the right sign. So rev-vdW-DF2 missed our pass mark (0.5 eV and 15%). For 3 that burn two precursors' ligands, the mean absolute error was 5.53 eV (8.9% of the mean size) in rev-vdW-DF2, 4.46 (7.1%) in r²SCAN+rVV10, 5.67 (9.1%) in optB88-vdW and 4.88 (7.8%) in RPBE. So rev-vdW-DF2 missed our pass mark (the same).", "Against 15 barriers of small molecules on Ru, Rh, Ir and NiAl, derived from measurements (three are those of functionals that match molecular beams, one of them RPBE), the mean absolute error was 0.41 eV (46% of the mean size) in rev-vdW-DF2, 0.50 (55%) in r²SCAN+rVV10, 0.35 (39%) in optB88-vdW and 0.16 (18%) in RPBE. On average rev-vdW-DF2 put the 7 from the gas 0.56 eV (77%) too low, the 5 splittings on the surface 0.29 eV (31%) too low and the 3 recombinations 0.28 eV (22%) too high. In rev-vdW-DF2, 29 differences between them of over 0.2 eV (0.87 on average) were 58% off, and 86% had the right sign. So rev-vdW-DF2 missed our pass mark (0.2 eV and 25%, with differences under 50% off and 85% right in sign). RPBE met it. Trends between faces are barely tested. No measured case had a halogen, a precursor or a large ligand, or was on Mo or a silicide.", "Against 9 binding energies of H, O and small molecules on Ru, Rh and Ir, derived from measurements, the mean absolute error was 0.33 eV (29% of the mean size) in rev-vdW-DF2, 0.49 (43%) in r²SCAN+rVV10, 0.33 (29%) in optB88-vdW and 0.29 (25%) in RPBE. In rev-vdW-DF2, all of them were too strong. RPBE's error is mostly that of NH₃ and two alkanes, which it binds too weakly or not at all. In rev-vdW-DF2, 7 differences between them of over 0.2 eV (0.61 on average) were 25% off, and 100% had the right sign. So rev-vdW-DF2 missed our pass mark (0.2 eV and 25%, with differences under 50% off and 85% right in sign). Trends between faces are barely tested. No measured case had a halogen, a precursor or a large ligand, or was on Mo or a compound."], "this_network": {"fragments": 57, "steps": {"with a saddle": 66, "with no saddle on their lowest proposed path": 6, "with an estimated top": 4, "dropped, since a fragment of theirs falls apart by itself": 2}, "layers": 11}, "how_steps_are_given": "Each functional's list is the reaction energy and the barrier (electronic, in eV), and log10 of the rate constant per second at 200, 300 and 400 °C. All are for the bare face, and count from reactants that lie apart, so crowding changes them. A rate is the constant times each reactant's coverage, and a landing's is for one site at its dose's pressure. The bonds and the prefactor are rev-vdW-DF2's, and the prefactor goes with the electronic barrier at 300 °C. The lists of fastest steps rank only scissions, chosen transfers and desorption, and not additions or most other reverse steps, which may be faster.", "cycle": {"simulation": "rev-vdW-DF2's at 325 °C", "outcome": "self-limited growth, off the film's composition", "its last cycle's balance for each Rh atom, to two figures, without traces but with side reactions, which an endless supply of gas can make huge": "0.3 [RhCl(PF3)2]2(g) + 0.41 RhCl(PF3)2(g) + 0.5 H2(g) → Rh(s) + 2 PF3(g) + HCl(g)", "route": "One closed route along that cycle's net flows, for one unit of Rh. Others run beside it, so its net reaction needn't be the balance. On balance this route takes up no SiCl4.", "net": {"reaction": "1/2 [RhCl(PF3)2]2(g) + 1/2 H2(g) → Rh(s) + 2 PF3(g) + HCl(g)", "electronic energy, and free energy at 200, 300 and 400 °C with each gas at 1 bar, in eV": {"rev-vdW-DF2": [1.05, -0.64, -0.96, -1.28], "r²SCAN+rVV10": [1.63, -0.07, -0.39, -0.7], "optB88-vdW": [1.13, -0.56, -0.89, -1.2], "RPBE": [0.91, -0.79, -1.11, -1.42]}, "agreement": "The functionals agree on the sign at 300 °C, where they differ by up to 0.72 eV, or 86% of its mean size.", "by_other_methods": {"about": "Enthalpy at 298 K, partly from measurement. The gases and the solid's free atoms are in each method, in Gaussians, with rev-vdW-DF2's vibrations. The atoms condense by their elements' measured enthalpies of sublimation (CRC Handbook, 2000), and a compound forms from its elements in rev-vdW-DF2. It has no spin–orbit coupling, whose lowering of a heavy atom would put deposition further downhill. No rate or simulation uses it. Against the tabulated enthalpies of 12 reductions of gaseous halides and oxides by H₂, the mean absolute error was 0.46 eV (20% of the mean size) in ωB97M-V, 0.55 (23%) in ωB97M(2) and 0.35 (15%) in CCSD(T). So ωB97M-V missed our pass mark (0.5 eV and 15%). On the 26 reactions by which the slabs' methods were checked, the mean absolute error was 0.72 eV (21% of the mean size) in ωB97M-V, 0.85 (25%) in ωB97M(2) and 0.32 (9.4%) in CCSD(T). On the 3 that burn ligands, the mean absolute error was 1.68 eV (2.7% of the mean size) in ωB97M-V, 1.68 (2.7%) in ωB97M(2) and 0.32 (2.1%) in CCSD(T) (on the 1 that gave a value). No scored case had Rh or Ir.", "enthalpy_at_25_°C_eV": {"ωB97M-V": 0.63, "ωB97M(2)": 1.18}}}, "doses": [{"dose": "[RhCl(PF3)2]2", "sum": "1/2 [RhCl(PF3)2]2(g) → Rh(s) + 2 PF3(g) + Cl*", "steps": [{"step": "[RhCl(PF3)2]2(g) → 2 RhCl(PF3)2*", "times": "1/2", "rev-vdW-DF2": [-5.3, 0.0, 3.5, 3.5, 3.4], "r²SCAN+rVV10": [-5.71, 0.0, 3.5, 3.5, 3.4], "optB88-vdW": [-5.37, 0.0, 3.5, 3.5, 3.4], "RPBE": [-3.32, 0.0, 3.5, 2.3, 0.3]}, {"step": "RhCl(PF3)2* → RhCl(PF3)* + PF3*", "rev-vdW-DF2": [0.13, 0.8, 3.8, 5.3, 6.3], "r²SCAN+rVV10": [0.24, 0.85, 3.2, 4.8, 5.9], "optB88-vdW": [0.16, 0.77, 4.1, 5.5, 6.5], "RPBE": [0.45, 0.87, 3.0, 4.6, 5.7], "bonds_at_the_saddle": "Rh–P 2.94 Å", "log10_prefactor": 12.3}, {"step": "RhCl(PF3)* → RhCl* + PF3*", "rev-vdW-DF2": [0.52, 1.49, -3.5, -0.7, 1.2], "r²SCAN+rVV10": [0.57, 1.54, -4.0, -1.2, 0.8], "optB88-vdW": [0.5, 1.41, -2.7, -0.1, 1.8], "RPBE": [0.51, 1.4, -2.5, 0.0, 1.9], "bonds_at_the_saddle": "Rh–P 3.75 Å", "log10_prefactor": 12.4}, {"step": "PF3* → PF3(g)", "times": "2", "rev-vdW-DF2": [1.17, 1.17, 4.9, 6.8, 8.2], "r²SCAN+rVV10": [1.45, 1.45, 1.9, 4.4, 6.1], "optB88-vdW": [1.17, 1.17, 4.9, 6.8, 8.2], "RPBE": [0.59, 0.59, 11.2, 12.0, 12.6], "log10_prefactor": 17.2}, {"step": "RhCl* → Rh* + Cl*", "rev-vdW-DF2": [0.05, 0.26, 9.7, 10.2, 10.5], "r²SCAN+rVV10": [0.08, 0.34, 8.9, 9.5, 10.0], "optB88-vdW": [0.02, 0.26, 9.7, 10.2, 10.5], "RPBE": [-0.12, 0.24, 10.0, 10.4, 10.7], "bonds_at_the_saddle": "Rh–Cl 2.38 Å", "log10_prefactor": 12.5}, {"step": "Rh* → Rh(s)", "reaction_energy_eV": {"rev-vdW-DF2": -0.7, "r²SCAN+rVV10": -0.77, "optB88-vdW": -0.65, "RPBE": -0.54}}]}, {"dose": "H2", "sum": "1/2 H2(g) + Cl* → HCl(g)", "steps": [{"step": "H2(g) → H2*", "times": "1/2", "rev-vdW-DF2": [-0.05, 0.0, 5.8, 5.7, 5.7], "r²SCAN+rVV10": [-0.05, 0.0, 5.8, 5.7, 5.7], "optB88-vdW": [-0.07, 0.0, 5.8, 5.7, 5.7], "RPBE": [0.01, 0.01, 5.8, 5.7, 5.7]}, {"step": "H2* → 2 H*", "times": "1/2", "note": "Its top is the highest of several saddles.", "rev-vdW-DF2": [-0.52, 0.21, 8.6, 8.8, 9.0], "r²SCAN+rVV10": [-0.69, 0.15, 9.3, 9.4, 9.5], "optB88-vdW": [-0.55, 0.32, 7.4, 7.8, 8.1], "RPBE": [-0.46, 0.39, 6.7, 7.3, 7.7], "bonds_at_the_saddle": "H–H 1.30 Å", "log10_prefactor": 10.7}, {"step": "Cl* + H* → HCl*", "rev-vdW-DF2": [1.31, 1.39, -1.0, 1.5, 3.3], "r²SCAN+rVV10": [1.46, 1.57, -2.9, -0.1, 1.9], "optB88-vdW": [1.38, 1.49, -2.1, 0.6, 2.5], "RPBE": [1.33, 1.46, -1.7, 0.9, 2.8], "bonds_at_the_saddle": "Cl–H 1.41 Å", "log10_prefactor": 13.8}, {"step": "HCl* → HCl(g)", "rev-vdW-DF2": [0.34, 0.34, 10.8, 11.3, 11.7], "r²SCAN+rVV10": [0.37, 0.37, 10.4, 11.0, 11.4], "optB88-vdW": [0.37, 0.37, 10.4, 11.0, 11.4], "RPBE": [-0.01, 0.0, 13.0, 13.1, 13.1], "log10_prefactor": 14.3}]}]}, "competing_reactions": {"fastest_steps_of_each_reactant_and_ligand": {"RhCl(PF3)2*": [{"step": "RhCl(PF3)2* → Rh(PF3)2* + Cl*, with no saddle by assumption", "note": "Many starts of RhCl(PF3)2* fell apart as they relaxed on the learned potential PET-MAD, so the simulation lets it split and rejoin with no saddle, beside any path that has one. DFT didn't test that.", "reaction_energy_eV": {"rev-vdW-DF2": -0.58, "r²SCAN+rVV10": -0.59, "optB88-vdW": -0.57, "RPBE": -0.41}}, {"step": "RhCl(PF3)2* + Si* → Rh(PF3)2* + SiCl*", "rev-vdW-DF2": [-0.24, 0.36, 9.0, 9.6, 10.1], "r²SCAN+rVV10": [-0.24, 0.47, 7.8, 8.7, 9.3], "optB88-vdW": [-0.19, 0.4, 8.5, 9.3, 9.8], "RPBE": [-0.13, 0.47, 7.7, 8.6, 9.2], "bonds_at_the_saddle": "Rh–Cl 2.55 Å, Cl–Si 2.71 Å", "log10_prefactor": 12.8}, {"step": "RhCl(PF3)2* → Rh(PF3)2* + Cl*", "rev-vdW-DF2": [-0.58, 0.53, 7.0, 8.0, 8.7], "r²SCAN+rVV10": [-0.59, 0.68, 5.5, 6.7, 7.6], "optB88-vdW": [-0.57, 0.52, 7.2, 8.1, 8.8], "RPBE": [-0.41, 0.62, 6.1, 7.2, 8.1], "bonds_at_the_saddle": "Rh–Cl 3.89 Å", "log10_prefactor": 12.7}, {"step": "RhCl(PF3)2* → RhCl(PF3)2(g)", "rev-vdW-DF2": [3.82, 3.82, -22.0, -15.1, -10.3], "r²SCAN+rVV10": [4.12, 4.12, -25.3, -17.8, -12.6], "optB88-vdW": [3.88, 3.88, -22.7, -15.7, -10.7], "RPBE": [2.48, 2.48, -7.8, -3.4, -0.3], "log10_prefactor": 18.5}], "SiCl4*": [{"step": "SiCl4* → SiCl4(g)", "rev-vdW-DF2": [0.43, 0.43, 11.7, 12.3, 12.6], "r²SCAN+rVV10": [0.51, 0.51, 10.9, 11.6, 12.1], "optB88-vdW": [0.56, 0.56, 10.4, 11.2, 11.7], "RPBE": [-0.28, 0.0, 13.0, 13.1, 13.1], "log10_prefactor": 16.1}, {"step": "SiCl4* → SiCl3* + Cl*", "rev-vdW-DF2": [-1.37, 0.88, 3.3, 4.9, 6.0], "r²SCAN+rVV10": [-1.42, 1.02, 1.8, 3.7, 5.0], "optB88-vdW": [-1.32, 0.88, 3.3, 4.9, 6.0], "RPBE": [-0.91, 1.16, 0.3, 2.5, 4.0], "bonds_at_the_saddle": "Cl–Si 2.15 Å", "log10_prefactor": 12.6}], "H2*": [{"step": "H2* → H2(g)", "rev-vdW-DF2": [0.05, 0.05, 11.7, 11.7, 11.6], "r²SCAN+rVV10": [0.05, 0.05, 11.7, 11.7, 11.6], "optB88-vdW": [0.07, 0.07, 11.6, 11.5, 11.5], "RPBE": [-0.01, 0.0, 12.4, 12.3, 12.1], "log10_prefactor": 12.2}, {"step": "H2* → 2 H*", "values": "as above"}, {"step": "H2* + Cl* → HCl* + H*", "rev-vdW-DF2": [0.79, 1.01, -0.4, 1.3, 2.5], "r²SCAN+rVV10": [0.77, 1.01, -0.4, 1.3, 2.5], "optB88-vdW": [0.82, 1.09, -1.3, 0.6, 1.9], "RPBE": [0.87, 1.13, -1.7, 0.3, 1.6], "bonds_at_the_saddle": "H–H 1.14 Å, H–Cl 1.49 Å", "log10_prefactor": 10.2}], "PF3*": [{"step": "PF3* → PF2* + F*", "rev-vdW-DF2": [-0.85, 0.46, 7.5, 8.4, 8.9], "r²SCAN+rVV10": [-0.85, 0.55, 6.6, 7.6, 8.3], "optB88-vdW": [-0.88, 0.49, 7.3, 8.1, 8.8], "RPBE": [-0.83, 0.61, 5.9, 7.0, 7.8], "bonds_at_the_saddle": "P–F 1.81 Å", "log10_prefactor": 12.4}, {"step": "PF3* → PF3(g)", "values": "as above"}]}, "the_precursor_alone": {"about": "One dose and purge of the precursor on the clean face at 400 °C, in rev-vdW-DF2's simulation.", "gases_given_off_less_taken_up_per_nm2": {"PF3(g)": 32, "RhCl(PF3)2(g)": -11, "[RhCl(PF3)2]2(g)": -2.5, "SiCl4(g)": 1.3, "Cl2(g)": 0.12}, "left_on_each_nm2": {"Cl*": 9.0, "SiCl3*": 0.5, "Rh*": 0.093}, "one_of_its_routes": "RhCl(PF3)2(g) → Rh(s) + 2 PF3(g) + Cl*", "steps": [{"step": "RhCl(PF3)2(g) → RhCl(PF3)2*", "rev-vdW-DF2": [-3.82, 0.0, -0.9, 1.1, 2.5], "r²SCAN+rVV10": [-4.12, 0.0, -2.0, 0.2, 1.8], "optB88-vdW": [-3.88, 0.0, -1.2, 0.9, 2.3], "RPBE": [-2.48, 0.0, 2.7, 3.6, 3.6]}, {"step": "RhCl(PF3)2* → RhCl(PF3)* + PF3*", "values": "as above"}, {"step": "RhCl(PF3)* → RhCl* + PF3*", "values": "as above"}, {"step": "PF3* → PF3(g)", "times": "2", "values": "as above"}, {"step": "RhCl* → Rh* + Cl*", "values": "as above"}, {"step": "Rh* → Rh(s)", "values": "as above"}]}, "by_thermodynamics": {"about": "Each reactant's most favourable overall reaction by itself or with the film, whatever its rate, among the calculated solids and this network's gases, by rev-vdW-DF2's free energy at 300 °C.", "[RhCl(PF3)2]2": {"reaction": "7/2 RhSi(s) + [RhCl(PF3)2]2(g) → 7/3 Rh2P(s) + 5/6 RhP2(s) + 2 SiClF3(g) + 3/2 SiF4(g)", "electronic energy, and free energy at 200, 300 and 400 °C with each gas at 1 bar, in eV": {"rev-vdW-DF2": [-10.6, -12.4, -12.74, -13.06], "r²SCAN+rVV10": [-11.07, -12.86, -13.2, -13.53], "optB88-vdW": [-10.84, -12.63, -12.97, -13.3], "RPBE": [-10.0, -11.79, -12.13, -12.46]}, "agreement": "The functionals agree on the sign at 300 °C, where they differ by up to 1.07 eV, or 8% of its mean size."}, "SiCl4": "none", "H2": "none"}, "decomposition_in_the_gas": {"method": "Single points in Gaussian bases in our DFT code, on PBE0-D3(BJ) structures, for the single steps that a search with the learned potential OrbMol-v2 found likeliest. Saddles have transition-state theory's rates, and bonds that break without one a ceiling, from rejoining at every collision. The rates are for 10 Pa of the vapour in 100 Pa of N2, and are forward ones alone, so less is lost where the products rejoin. Surfaces, chains and routes of several steps aren't counted, and can be far faster. Against 5 measured rates of silanes' and aluminium alkyls' eliminations at high pressure, the rates were off by a mean factor of 18.1 in ωB97M-V, 19.8 in PBE0-D3(BJ) and 86.0 in r²SCAN-D4. As free-energy barriers, in ωB97M-V, 8 differences between them of over 0.2 eV (0.68 on average) were 29% off, and 100% had the right sign. So ωB97M-V missed our pass mark (tenfold, with differences under 50% off and 85% right in sign). No transition metal's rate was checked, nor the slowing at low pressure. These rates aren't in the simulation.", "[RhCl(PF3)2]2": {"fastest_at_400_°C": "Rh2Cl2(PF3)4 → Rh2Cl2(PF3)3 + PF3", "log10 of a ceiling on the calculated channels' forward rate per second at 200, 300 and 400 °C": {"ωB97M-V": [-3.0, 1.0, 3.8], "PBE0-D3(BJ)": [-5.1, -0.7, 2.4], "r²SCAN-D4": [-7.0, -2.3, 1.1], "ωB97M(2)": [-5.8, -1.3, 1.9]}, "notes_on_the_results": {"doubts": ["The splitting of Rh2Cl2(PF3)4 isn't counted as decomposition. In ωB97M-V, under 0.1% of the formula units in 10 Pa are single RhCl(PF3)2 at 100 °C, and 0.626% at 400 °C. The total lacks their reactions with each other, and the oligomers' own channels, but for a neutral ligand's loss."]}}, "SiCl4": {"fastest_at_400_°C": "SiCl4 → SiCl3 + Cl", "log10 of a ceiling on the calculated channels' forward rate per second at 200, 300 and 400 °C": {"ωB97M-V": [-33.7, -25.2, -19.3], "PBE0-D3(BJ)": [-31.8, -23.6, -18.0], "r²SCAN-D4": [-31.6, -23.5, -17.9], "ωB97M(2)": [-33.3, -24.9, -19.1], "CCSD(T)": [-32.7, -24.4, -18.6]}}, "H2": {"fastest_at_400_°C": "H2 → 2 H", "log10 of a ceiling on the calculated channels' forward rate per second at 200, 300 and 400 °C": {"ωB97M-V": [-39.8, -31.6, -25.8], "PBE0-D3(BJ)": [-38.0, -30.1, -24.5], "r²SCAN-D4": [-39.4, -31.3, -25.6], "ωB97M(2)": [-39.8, -31.6, -25.8], "CCSD(T)": [-40.2, -31.9, -26.1]}}}}, "simulated_growth": {"about": "Simulated every 25 °C. Growth is the metal's atoms a nm² in the last cycle, and counts from 0.15. It's unlimited, as in chemical vapour deposition, if it's over 30 or if a dose of the precursor by itself still deposits over a quarter as much after 200 to 1,900 s of it, on the shared steps, which lack any traps or routes that this cycle's add. That deposit may then still be changing, by tenfold or more. What one reactant deposits otherwise is named at about that share, and etching is a net loss of the metal. Such rates assume an endless supply of gas. Self-limited growth needn't be saturated, since the cycle may clear the residues that stop a reactant by itself. A window is where growth is self-limited, the metal's share of the deposit is within 9 at.% of the film's, the precursor doesn't go on depositing with its residues, and no foreign solid is named. One is named only if it's favoured at the end of every dose (in unlimited growth, of the precursor's), among the elements and the incomplete set of compounds, nearly all binary, that were calculated. The face also has to hold over one atom a nm² of each of its foreign elements, even if only in whole ligands, so a solid may be favoured within a window too. Of several, the one that gains most for each of its atoms is named, though another may be more stable. All four functionals put every checked deposition from a halide, a carbonyl or RuO4 too far uphill, by about half of its enthalpy's mean size, so a lack of growth, or etching, may be false even where they agree.", "doubt": "Any metal from the precursor by itself grows at this compound face's rates, though it would soon cover the face, so such growth may be false. Near or below the simulated amounts of Cl*, DFT's layers rebuild the face or react, so their saturation is unsure, and a real face may go on reacting.", "rev-vdW-DF2": {"outcomes": {"50 to 100 °C": "no growth of RhSi", "125 to 200 °C": "no growth of RhSi, with solid Rh2P favoured", "225 to 275 °C": "self-limited growth, off the film's composition, with solid Rh2P favoured", "300 to 425 °C": "self-limited growth, off the film's composition", "450 to 475 °C": "unlimited growth, off the film's composition", "500 to 650 °C": "unlimited growth, off the film's composition, with solid Rh2P favoured"}, "°C": [100, 150, 200, 250, 300, 350, 400], "Rh in a cycle": [0, 0, 0.041, 1.1, 3.2, 8.1, 10], "Si in a cycle": [0, 0, 0, 0, 0, 0, 0], "Rh from the precursor alone": [0, 0, 0.011, 0.018, 0.02, 0.06, 0.66], "still_changing_in_the_last_cycle": "200 °C", "at_200_°C_where_the_cycles_give_no_growth": {"left_on_each_nm2": {"RhCl(PF3)*": 2.9, "Rh(PF3)*": 0.24, "Cl*": 0.071}, "most_limiting_step": "RhCl(PF3)* → RhCl* + PF3*, in the dose and purge of SiCl4. Its barrier on the bare face is 1.49 eV. Made ten times faster both ways, it raises the growth a few cycles later from 0.041 to 0.34, the most of 6 tried that pile up no residue. Over the last 20 of 200 more cycles the mean growth is 0.34 with that haste, and 0.041 without."}}, "r²SCAN+rVV10": {"outcomes": {"50 to 225 °C": "no growth of RhSi, with solid Rh2P favoured", "250 to 275 °C": "self-limited growth, off the film's composition, with solid Rh2P favoured", "300 to 500 °C": "self-limited growth, off the film's composition", "525 °C": "unlimited growth, off the film's composition", "550 to 650 °C": "unlimited growth, off the film's composition, with solid Rh2P favoured"}, "°C": [100, 150, 200, 250, 300, 350, 400], "Rh in a cycle": [0, 0, 0.011, 0.35, 2.2, 5.0, 9.8], "Si in a cycle": [0, 0, 0, 0, 0, 0, 0], "Rh from the precursor alone": [0, 0, 0, 0.029, 0.028, 0.013, 0.033], "at_225_°C_where_the_cycles_give_no_growth": {"left_on_each_nm2": {"RhCl(PF3)*": 2.9, "Cl*": 0.14, "Rh(PF3)*": 0.085}, "most_limiting_step": "RhCl(PF3)* → RhCl* + PF3*, in the dose and purge of SiCl4. Its barrier on the bare face is 1.54 eV. Made ten times faster both ways, it raises the growth a few cycles later from 0.071 to 0.56, the most of 6 tried that pile up no residue. Over the last 20 of 200 more cycles the mean growth is 0.56 with that haste, and 0.071 without."}}, "optB88-vdW": {"outcomes": {"50 to 175 °C": "no growth of RhSi, with solid Rh2P favoured", "200 to 225 °C": "self-limited growth, off the film's composition, with solid Rh2P favoured", "250 to 425 °C": "self-limited growth, off the film's composition", "450 to 475 °C": "unlimited growth, off the film's composition", "500 to 650 °C": "unlimited growth, off the film's composition, with solid Rh2P favoured"}, "°C": [100, 150, 200, 250, 300, 350, 400], "Rh in a cycle": [0, 0, 0.22, 1.7, 3.9, 8.8, 10], "Si in a cycle": [0, 0, 0, 0, 0, 0, 0], "Rh from the precursor alone": [0, 0, 0.029, 0, 0.029, 0.028, 0.41], "still_changing_in_the_last_cycle": "175 °C", "at_175_°C_where_the_cycles_give_no_growth": {"left_on_each_nm2": {"RhCl(PF3)*": 3.1, "SiCl2*": 0.47}, "most_limiting_step": "RhCl(PF3)* → RhCl* + PF3*, in the dose and purge of SiCl4. Its barrier on the bare face is 1.41 eV. Made ten times faster both ways, it raises the growth a few cycles later from 0.035 to 0.3, the most of 9 tried that pile up no residue. Over the last 20 of 200 more cycles the mean growth is 0.29 with that haste, and 0.035 without."}}, "RPBE": {"outcomes": {"50 to 200 °C": "no growth of RhSi", "225 °C": "self-limited growth, off the film's composition, with solid Rh2P favoured", "250 to 575 °C": "self-limited growth, off the film's composition", "600 to 650 °C": "unlimited growth, off the film's composition"}, "°C": [100, 150, 200, 250, 300, 350, 400], "Rh in a cycle": [0, 0, 0, 0.32, 1.8, 3.6, 5.0], "Si in a cycle": [0, 0, 0, 0, 0, 0, 0], "Rh from the precursor alone": [0, 0, 0.021, 0, 0, 0, 0.025], "at_200_°C_where_the_cycles_give_no_growth": {"left_on_each_nm2": {"Rh(PF3)*": 3.6}, "most_limiting_step": "RhCl(PF3)* → RhCl* + PF3*, in the dose and purge of SiCl4. Its barrier on the bare face is 1.40 eV. Made ten times faster both ways, it raises the growth a few cycles later from 0.002 to 0.019, the most of 6 tried that pile up no residue. Over the last 20 of 200 more cycles the mean growth is 0.1 with that haste, and 0.002 without."}}, "rev-vdW-DF2, if every adsorbate crowds every other": {"50 to 125 °C": "no growth of RhSi", "150 to 200 °C": "no growth of RhSi, with solid Rh2P favoured", "225 to 250 °C": "self-limited growth, off the film's composition, with solid Rh2P favoured", "275 to 425 °C": "self-limited growth, off the film's composition", "450 to 500 °C": "unlimited growth, off the film's composition", "525 to 650 °C": "unlimited growth, off the film's composition, with solid Rh2P favoured"}, "rev-vdW-DF2, if a metal atom can join or leave the film with one halogen, as at a kink": {"50 to 100 °C": "no growth of RhSi", "125 to 200 °C": "no growth of RhSi, with solid Rh2P favoured", "225 to 275 °C": "self-limited growth, off the film's composition, with solid Rh2P favoured", "300 to 425 °C": "self-limited growth, off the film's composition", "450 to 475 °C": "unlimited growth, off the film's composition", "500 to 650 °C": "unlimited growth, off the film's composition, with solid Rh2P favoured"}}, "one_simulated_cycle": {"about": "Cycle 100 of rev-vdW-DF2's simulation at 325 °C, on each nm². Only the largest amounts are given.", "doses": [{"dose": "[RhCl(PF3)2]2", "gases_given_off_less_taken_up": {"PF3(g)": 10, "RhCl(PF3)2(g)": -2.1, "[RhCl(PF3)2]2(g)": -1.5}, "left_after_its_purge": {"Cl*": 5.6, "RhCl(PF3)*": 0.076}, "change_in_solids": {"Rh(s)": 5.0}}, {"dose": "SiCl4", "gases_given_off_less_taken_up": {"PF3(g)": 0.076}, "left_after_its_purge": {"Cl*": 5.7}, "change_in_solids": {"Rh(s)": 0.075}}, {"dose": "H2", "gases_given_off_less_taken_up": {"HCl(g)": 5.1, "H2(g)": -2.6}, "left_after_its_purge": {"Cl*": 0.6}, "change_in_solids": {}}]}, "simulated_window_up_to_400_°C": {"rev-vdW-DF2": "none", "r²SCAN+rVV10": "none", "optB88-vdW": "none", "RPBE": "none", "agreement": "No functional has one.", "rev-vdW-DF2, if every adsorbate crowds every other": "none", "rev-vdW-DF2, if a metal atom can join or leave the film with one halogen, as at a kink": "none", "self-limited growth, without the window's other conditions": {"rev-vdW-DF2": "225 to 400 °C", "r²SCAN+rVV10": "250 to 400 °C", "optB88-vdW": "200 to 400 °C", "RPBE": "225 to 400 °C"}}}